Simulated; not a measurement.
{"formula": "CrH2Cl6", "space_group": "C2/c", "property": "relaxed structure and formation energy", "method": {"name": "r²SCAN+U+rVV10 (U = 1 eV on Cr)", "program": "dft", "known_error": "On molecular and organic crystals with hydrogen in our tests, none with a Hubbard U, it put 14 formation energies 0.1 eV per atom below their measured enthalpies, and made volumes 5% too small, on average. Its competing phases and elements may have used any of our builds. Put on one zero, their energies agreed within 0.13 meV per atom in nine of ten, but about one magnetic run in fifty ended in another state."}, "notes": ["A learned potential took the relaxation's first steps, and DFT finished it. No distortion of lower symmetry was looked for, except any that an order of spins or orbitals brings, so the crystal may be unstable against one.", "The hull is built from a list of measured and predicted phases of these elements, in the same method. Most of those were relaxed by a learned potential and then loosely by DFT, which in a few left the potential's cell as it was.", "The energies of the metals with a U, and of O₂, F₂ and Cl₂, each have a shift that is fitted to measured formation enthalpies.", "The formation energy leaves out zero-point energy, which matters with so much hydrogen.", "A label such as Cl1 counts that element's sites, in the structure's order.", "The formation energy is relative to Cr's fitted energy, H₂ molecules and Cl₂'s fitted energy.", "Our list of phases has no other structure of this formula, so none was compared.", "In our tests on five chlorides and bromides, the gap in r²SCAN with a U was up to 1.5 eV too narrow.", "r²SCAN+U+rVV10 can choose the wrong magnetic order, or give one to a crystal that really has none."], "caution": "Some of these results are doubtful; see the notes after them.", "structure": {"cell": {"a": 12.095, "b": 10.667, "c": 5.899, "beta": 96.5}, "sites": [["Cr", "4e", 0, 0.0936, 0.25], ["H", "8f", 0.1328, 0.4793, 0.4466], ["Cl", "8f", 0.1052, 0.0755, 0.6073], ["Cl", "8f", 0.1181, 0.2253, 0.1318], ["Cl", "8f", 0.1268, 0.4081, 0.6241]], "relaxed_in": "r²SCAN+U+rVV10 (U = 1 eV on Cr)", "before_relaxation": {"source": "a calculated one from the Alexandria database", "space_group": "C2/c", "cell": {"a": 14.107, "b": 12.345, "c": 5.843, "beta": 92.53}, "sites": [["Cr", "4e", 0, 0.0849, 0.25], ["H", "8f", 0.1345, 0.4772, 0.4432], ["Cl", "8f", 0.0904, 0.0629, 0.5874], ["Cl", "8f", 0.1001, 0.2, 0.1182], ["Cl", "8f", 0.1342, 0.4129, 0.6207]]}}, "values": {"formation_energy_eV_per_atom": -0.79, "energy_above_hull_meV_per_atom": 101, "band_gap_eV": 0.15, "gap_is_direct": false, "least_direct_gap_eV": 0.17, "density_g_per_cm3": 2.34, "volume_Å3_per_atom": 21.0, "magnetic_order": "ferromagnetic", "kind_of_order_is_decided_in_this_method": false, "net_moment_μB_per_formula_unit": 2.0, "dimensions_of_bonding": 1, "is_polar": false, "nearest_neighbours_Å": {"H–Cl": 1.3, "Cr–Cl": 2.17}, "neighbours": {"Cr": "6 Cl (2 at 2.17, 2 at 2.34 and 2 at 2.41 Å) [CrCl₆ octahedron, uneven bonds, angles 83 to 99°]", "H": "1 Cl at 1.30 Å, facing 1 Cl at 2.24 Å (Cl–H···Cl 174°)", "Cl1": "2 Cr at 2.34 and 2.41 Å (97° apart)", "Cl2": "1 Cr at 2.17 Å", "Cl3": "1 H at 1.30 Å"}, "shortest_distances_of_other_pairs_Å": {"Cr–Cr": 3.56}, "lowest_mixture_of_other_formulas": [{"formula": "CrCl3", "space_group": "R-3", "share_of_atoms": 0.444, "formation_energy_eV_per_atom": -1.428, "structure_is_from": "the Materials Project"}, {"formula": "HCl", "space_group": "Cmc2_1", "share_of_atoms": 0.444, "formation_energy_eV_per_atom": -0.576, "structure_is_from": "the Materials Project"}, {"formula": "Cl2", "share_of_atoms": 0.111}], "energy_above_that_mixture_meV_per_atom": 101}, "notes_on_the_results": {"notes": ["Through its 6 Cl, Cr shares edges with 2 Cr.", "The strongest bonds, judged by their lengths, form chains and separate HCl groups, and the shortest contact between those is H–Cl at 2.24 Å. That joins two of one kind of part, and not parts of different kinds. Between atoms other than H it is Cl–Cl at 3.49 Å.", "The magnetic order is undecided, since the lowest states are too close to rank with confidence.", "The gap depends on the order: in r²SCAN+U+rVV10 and on the same k-points, another state, with opposed spins and no net moment, has a gap that is 0.07 eV wider.", "Occupations of the d shells' natural orbitals, out of 1 for each spin, with U = 1 eV on Cr: Cr, majority 0.98 × 2, 0.56, 0.50, 0.41 and minority 0.34, 0.31, 0.16, 0.12 × 2.", "The electrons with a U may settle in several states, and this is the lowest that a search found in this cell.", "The band gap is indirect, from the zone-boundary point k = (1, 0, 0) to a point near k = (0, 0.62, 0). At their nearest, the two edges' k-points lie 0.23 Å⁻¹ apart. Both edges of the gap belong to the majority spin. The least direct gap within one spin lies at the zone-boundary point k = (1, 0, 0). Here k is in the reciprocal axes of the conventional cell."]}, "run_times": {"relaxation_and_ground_state": ["The learned potential PET-OMat, first guess at the structure, which DFT may not use (18 atoms): 11 s on 4 vCPUs (AMD EPYC).", "r²SCAN+U+rVV10 single point, 26 runs: from 6 s (18 atoms, 54 k-points, light settings) to 40 s (72 atoms, 16 k-points, spin-polarised, light settings) on 16 vCPUs, summing to 9.3 min.", "r²SCAN+U+rVV10 single point, 5 runs (18 atoms, 16 k-points, spin-polarised, light settings): 17 to 27 s each on 4 vCPUs (Intel Xeon), summing to 1.8 min.", "r²SCAN+U+rVV10 search for the lowest filling of the orbitals, 2 runs (18 atoms, 9 k-points, spin-polarised, light settings): 30 s to 3.8 min each on 4 vCPUs (Intel Xeon).", "r²SCAN+U+rVV10 relaxation, 6 runs (spin-polarised): from 12 s (18 atoms, 54 k-points, 2 steps) to 3.6 min (72 atoms, 32 k-points, 6 steps) on 16 vCPUs (Intel Xeon), summing to 6.7 min.", "r²SCAN+U+rVV10 single point with band energies, 2 runs (18 atoms, 128 k-points, spin-polarised): 15 s (bands at 15 k-points) and 35 s (bands at 118 k-points) on 16 vCPUs (Intel Xeon).", "Together these used 4.9 vCPU-hours."]}}